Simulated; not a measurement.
{"formula": "Bi", "space_group": "Im-3m", "property": "optical response and colour of a metal", "method": {"name": "r²SCAN+rVV10", "program": "dft", "known_error": "In our tests on 21 metals, its reflectance near 633 nm missed the measured one by 4 percentage points in the median, but by 19 to 28 in copper, TiN and AuAl₂, and in an earlier test by 38 in VN."}, "notes": ["The spectrum is that of independent particles, without local fields or spin–orbit coupling. The free electrons' damping isn't calculated, but taken as 0.1 eV. The transitions between bands are smeared by 0.1 eV, and their lifetimes, which would smooth peaks and dips, are left out.", "A reflectance is a flat surface's at normal incidence, and the colour is that of its mirror reflection in daylight. They and ε are means over polarisations. The film is free-standing and has that mean ε, and the sunlight is AM1.5G. The sphere is far smaller than the wavelength, and a value for a range is a mean over photon energy. The dip is the lowest clear local minimum from 390 to 750 nm, and its place is only rough.", "The lowest plasmon is taken as the first energy at which ε₁ rises through zero with an ε₂ under 2, or under 5 if that zero is sharp. The strongest peak of energy loss can lie far higher. Over 8 eV ε₁ often grazes zero, so the plasmon can be many eV wide, and another zero could have counted. Its energy hasn't been tested against measurement."], "caution": "The crystal's structure or ground state is in some doubt; see the notes after the results.", "structure": {"cell": {"a": 3.939}, "sites": [["Bi", "2a", 0, 0, 0]], "relaxed_in": "r²SCAN+rVV10", "starting_structure": "a calculated one from the Materials Project"}, "values": {"unscreened_plasma_energy_of_free_electrons_eV": 10.57, "lowest_plasmon_eV": 15.49, "interband_onset_eV": null, "reflectance_percent": {"450 nm": 72, "550 nm": 79, "633 nm": 82, "650 nm": 81}, "permittivity_at_633_nm": {"ε1": -28, "ε2": 20}, "dip_in_reflectance": {"wavelength_nm": 420, "reflectance_percent": 72}, "interband_ε2": {"0.5 eV": 11, "0.75 eV": 15, "1 eV": 24, "1.25 eV": 24, "1.5 eV": 18, "2 eV": 18, "3 eV": 14, "5 eV": 1.8}, "plasmonic_quality_−ε1/ε2_at_633_nm": 1.4, "colour_CIELAB": {"L*": 91, "a*": 1, "b*": 5, "C*": 5}, "sunlight_absorbed_by_an_opaque_piece_percent": 16, "daylight_through_a_10_nm_film_percent": 18, "absorption_of_a_small_sphere_in_water_um2_per_um3": {"400 to 700 nm": 9.2, "700 to 1350 nm": 1.6}, "mean_interband_ε2_from_800_to_2500_nm": 19}, "ground_state": {"method": "r²SCAN+rVV10", "program": "dft", "energy_above_hull_meV_per_atom": 187, "magnetic_order": "none"}, "notes_on_the_results": {"notes": ["With the transitions between bands, the lowest plasmon lies at 15.49 eV, where the mean ε₁ rises through zero and ε₂, with the free electrons' part, is 0.40.", "Up to 8 eV, the mean ε₂ of the transitions between bands has local peaks of 26 at 1.1 eV, 22 at 1.7 eV and 4.2 at 5.6 eV. It is already over 1 at 0.3 eV, the lowest energy that is looked at, so no onset is given. A clear window, in which it stays under 1 just above the plasmon, is looked for only where the plasmon lies under 5 eV.", "The absorption of a small sphere of it in water has no strong, clear peak between 0.5 and 5 eV, but rises to 153 μm² per μm³ by 5 eV. The sphere's plasmon needs ε₁ near −3.5 and a small ε₂.", "The remaining notes are on the crystal's structure and ground state.", "Another structure of this formula, a measured one (COD 9009658) in space group R-3m, lies 187 meV per atom below the crystal."]}, "run_times": {"this_property": ["r²SCAN+rVV10 single point with independent-particle optics (1 atom, 13×13×13 k-mesh, 10 empty bands): 6 s on 4 vCPUs (AMD EPYC)."]}}